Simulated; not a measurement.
{"formula": "Sc2Ru5Si3", "space_group": "P4/mbm", "property": "relaxed structure and formation energy", "method": {"name": "r²SCAN", "program": "dft", "known_error": "On alloys and other crystals with few anions or none in our tests, it missed measured formation enthalpies by 0.05 eV per atom and volumes by 1.5% on average. Its competing phases and elements may have used any of our builds. Put on one zero, their energies agreed within 0.13 meV per atom in nine of ten, but about one magnetic run in fifty ended in another state."}, "notes": ["A learned potential took the relaxation's first steps, and DFT finished it. No distortion of lower symmetry was looked for, except any that an order of spins or orbitals brings, so the crystal may be unstable against one.", "The hull is built from a list of measured and predicted phases of these elements, in the same method. Most of those were relaxed by a learned potential and then loosely by DFT, which in a few left the potential's cell as it was.", "In our tests the cohesive energies of 22 transition metals missed by 0.4 eV per atom on average, and a compound carries its elements' errors in proportion.", "The states at the Fermi level are averaged over about 0.1 eV.", "A label such as Ru1 counts that element's sites, in the structure's order.", "The formation energy is relative to hcp Sc (ferromagnetic in r²SCAN, unlike the real metal; the moments lower that metal by about 40 meV per Sc atom), hcp Ru and diamond Si."], "structure": {"cell": {"a": 9.669, "c": 3.096}, "sites": [["Sc", "4g", 0.1715, 0.6715, 0], ["Ru", "2c", 0, 0.5, 0.5], ["Ru", "8j", 0.0675, 0.1994, 0.5], ["Si", "2a", 0, 0, 0], ["Si", "4g", 0.3699, 0.8699, 0]], "relaxed_in": "r²SCAN", "before_relaxation": {"source": "a guess, made by putting other elements into another crystal's structure, and relaxing or resizing it with learned potentials", "space_group": "P4/mbm", "cell": {"a": 9.665, "c": 3.102}, "sites": [["Sc", "4g", 0.1705, 0.6705, 0], ["Ru", "2c", 0, 0.5, 0.5], ["Ru", "8j", 0.0679, 0.1985, 0.5], ["Si", "2a", 0, 0, 0], ["Si", "4g", 0.3695, 0.8695, 0]]}}, "values": {"formation_energy_eV_per_atom": -0.788, "energy_above_hull_meV_per_atom": 0, "cohesive_energy_eV_per_atom": 6.14, "band_gap_eV": 0.0, "states_at_fermi_level_per_eV_per_atom": 0.47, "unenhanced_sommerfeld_coefficient_mJ_per_K2_per_mol_of_atoms": 1.1, "density_g_per_cm3": 7.8, "volume_Å3_per_atom": 14.47, "magnetic_order": "none", "dimensions_of_bonding": 3, "is_polar": false, "nearest_neighbours_Å": {"Ru–Si": 2.34, "Sc–Si": 2.71}, "neighbours": {"Sc": "3 Si (1 at 2.71 and 2 at 2.94 Å), 10 Ru (2 at 2.81, 4 at 2.97 and 4 at 3.05 Å) and 2 Sc at 3.10 Å", "Ru1": "4 Si at 2.36 Å, 4 Sc at 2.81 Å and 6 Ru (4 at 2.98 and 2 at 3.10 Å)", "Ru2": "4 Si (2 at 2.34 and 2 at 2.56 Å), 6 Ru at 2.88 to 3.19 Å and 4 Sc (2 at 2.97 and 2 at 3.05 Å)", "Si1": "8 Ru at 2.56 Å [cube]", "Si2": "6 Ru (4 at 2.34 and 2 at 2.36 Å) and 3 Sc (1 at 2.71 and 2 at 2.94 Å)"}, "shortest_distances_of_other_pairs_Å": {"Si–Si": 3.1}, "lowest_mixture_of_other_formulas": [{"formula": "ScRu4Si2", "space_group": "Pnma", "share_of_atoms": 0.7, "formation_energy_eV_per_atom": -0.692, "structure_is_by_analogy": true}, {"formula": "ScRuSi", "space_group": "P-62m", "share_of_atoms": 0.3, "formation_energy_eV_per_atom": -0.969, "structure_is_from": "the Materials Project"}], "energy_above_that_mixture_meV_per_atom": -13}, "notes_on_the_results": {"notes": ["Learned potentials relaxed some other structures of this formula and put them higher, and DFT didn't calculate them. The nearest is in space group Cmc2_1, and is estimated to lie about 75 meV per atom higher.", "The relaxed crystal is itself among the listed phases, one built by analogy with a form of Sc₂Ru₅GeSi₂.", "No lower state came from starting with parallel or opposed spins."]}, "run_times": {"relaxation_and_ground_state": ["The learned potential PET-MAD, first guess at the structure, which DFT may not use (20 atoms): 10 s on 4 vCPUs (AMD EPYC).", "r²SCAN single point, 2 runs (20 atoms): 25 s (144 k-points, light settings) and 43 s (32 k-points, spin-polarised) on 4 vCPUs (Intel Xeon).", "r²SCAN single point, 9 runs: from 8 s (20 atoms, 144 k-points, spin-polarised, light settings) to 31 s (40 atoms, 72 k-points, spin-polarised, light settings) on 16 vCPUs, summing to 2.3 min.", "r²SCAN relaxation, 2 runs (20 atoms): 19 s (324 k-points, 4 steps) and 21 s (126 k-points, 5 steps) on 16 vCPUs (Intel Xeon).", "r²SCAN single point with band energies (20 atoms, 144 k-points, bands at 108 k-points): 31 s on 16 vCPUs (Intel Xeon).", "Together these used 61 vCPU-minutes."]}}